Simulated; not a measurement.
{"formula": "YFeO3", "space_group": "Pnma", "property": "the band gap in LAK, TASK, mTASK or HLE17, semilocal stand-ins for a hybrid", "method": {"name": "a meta-GGA made for gaps, starting from the crystal as relaxed in r²SCAN+U (U = 2.5 eV on Fe)", "program": "VASP 6.6.1", "settings": {"functional": "TASK"}, "run_in": "TASK", "in_general": "Each meta-GGA is self-consistent on the ground state's structure and magnetic order, without spin–orbit coupling. Against measured gaps, our mean signed errors for s–p semiconductors and for insulators over 4.5 eV were: TASK +0.1 and −0.5 eV, mTASK +0.4 and +0.5, LAK −0.2 and −2.4, HLE17 −0.3 and −1.7, and r²SCAN −0.6 and −2.5. All were low for oxides with empty d shells, and TASK averaged −0.7 in oxides and fluorides. VASP gives the levels, and our own scripts find the band edges. Any check in GPAW calls Libxc through a wrapper of our own for LAK and HLE17, and makes some of its PAW files afresh."}, "structure": {"cell": {"a": 5.601, "b": 7.629, "c": 5.285}, "sites": [["Y", "4c", 0.0687, 0.25, 0.4811], ["Fe", "4a", 0, 0, 0], ["O", "4c", 0.459, 0.25, 0.6127], ["O", "8d", 0.1958, 0.558, 0.6929]], "relaxed_in": "r²SCAN+U (U = 2.5 eV on Fe)", "starting_structure": "a measured one from the Crystallography Open Database"}, "values": {"band_gap_in_TASK_in_eV": 2.46, "excess_of_the_least_direct_gap_over_the_band_gap_in_TASK_in_eV": 0}, "notes_on_the_results": {"notes": ["Band gap in TASK, by VASP, on the structure and in the magnetic order that r²SCAN+U gave: 2.46 eV, direct, at the zone-boundary point k = (0, 0.5, 0.5). Here k is in the reciprocal axes of the conventional cell.", "Band gap in r²SCAN+U itself, by our DFT code in the ground state: 2.69 eV, direct, at the zone-boundary point k = (0, 0.5, 0.5).", "Moments within atomic spheres in TASK: Fe 3.97 μB (r²SCAN+U has 3.94)."]}, "run_times": {"this_calculation": ["VASP, TASK ground state and band-edge search, including its r²SCAN start (20 atoms, 36 k-points, spin-polarised): 28 min on 16 vCPUs (AMD EPYC)."]}}